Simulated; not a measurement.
{"formula": "Rb3BeCl5", "space_group": "I4/mcm", "property": "orbital make-up of the electronic states", "method": {"name": "r²SCAN+rVV10, with Löwdin's projections of the states", "program": "our DFT code", "known_error": "In our tests on 61 crystals, our DFT code and VASP agreed within 0.05 eV on a centre and 1 point on a share nine times in ten, but another choice of orbitals often changes a share by 10 to 60% of itself, and typically moves a centre by 0.1 eV, or by 0.3 for an early metal's d and 0.7 for a metal's p."}, "notes": ["Our DFT code projects the states on free atoms' orbitals, made orthogonal by Löwdin's method, and our own script averages over energy, so counts and shares are approximate.", "A shell's centre is the mean energy of the middle 80% of its filled states, over all its element's atoms, and its marks are the means around their 10% and 90% points. Its count includes its share of the bonds, so a formally empty shell has one too.", "Energies are from the valence-band top, and states are counted down to −17 eV. A shell may have gaps between its marks, so its centre is a mean and needn't be a level. Weight in a distant band can pull a mark far out, and the centre too.", "The shares of the highest filled and the lowest empty state are means over any states that are degenerate with them. Those within 0.3 eV can differ, since a flatter band nearby can outweigh that state.", "These states are calculated without spin–orbit coupling, which would split Rb 4p.", "The remaining notes are on the crystal's structure and ground state.", "The gap of a halide in r²SCAN+rVV10 is typically 25 to 35% too narrow, by our tests."], "caution": "Some of these results are doubtful; see the notes after them.", "structure": {"cell": {"a": 8.672, "c": 13.314}, "sites": [["Rb", "4a", 0, 0, 0.25], ["Rb", "8h", 0.1654, 0.6654, 0], ["Be", "4b", 0, 0.5, 0.25], ["Cl", "4c", 0, 0, 0], ["Cl", "16l", 0.1342, 0.6342, 0.3391]], "relaxed_in": "r²SCAN+rVV10", "starting_structure": "a calculated one from the Alexandria database"}, "values": {"filled_shells": {"Rb 4p": {"electrons_per_atom": 6.0, "centre_eV": -8.57, "lower_mark_eV": -8.7, "upper_mark_eV": -8.4}, "Cl 3p": {"electrons_per_atom": 5.6, "centre_eV": -1.25, "lower_mark_eV": -3.0, "upper_mark_eV": -0.2}}, "shares_within_0.3_eV_of_the_valence_band_top_percent": {"Cl 3p": 97, "the rest": 3}, "shares_within_0.3_eV_of_the_conduction_band_bottom_percent": {"Cl 3p": 1, "the rest": 99}, "shares_of_the_highest_filled_state_percent": {"Cl 3p": 99, "the rest": 1}, "shares_of_the_lowest_empty_state_percent": {"the rest": 100}}, "ground_state": {"method": "r²SCAN+rVV10", "program": "our DFT code", "energy_above_hull_meV_per_atom": 0, "magnetic_order": "none"}, "notes_on_the_results": {"notes": ["The highest energy at which Rb 4p holds most of the states is −8.38 eV, and the next band begins 4.50 eV above that.", "The rest of the states lies in shells that aren't named, such as most elements' outer s, or in no orbital, as between the atoms. At the conduction-band bottom it is so large that the named shells are a poor description. Most metals' empty p shells aren't projected on, so their neighbours' counts and shares take in part of that weight."]}, "run_times": {"this_property": ["Our DFT code, r²SCAN+rVV10 single point with density of states (18 atoms, 4×4×4 k-mesh, 9×9×9 k-mesh for the density of states): 30 s on 16 vCPUs (AMD EPYC)."]}}